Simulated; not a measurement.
{"fragment": "Al(CH3)2Cl", "formula": "AlC2H6Cl", "covered_by": "Cl*, 6 in the cell, or 5.9 a nm²", "face": "RhAl(110)", "about": "Part of a network of reactions for the thermal atomic layer deposition of RhAl on itself. The slab was cut from the crystal at rev-vdW-DF2's lattice (a = 2.990 Å), and is 6.4 Å thick, with its lowest 50% of atoms held and Al and Rh outermost. In rev-vdW-DF2 it had the lowest surface energy of 8 endings of 5 low-index faces that aren't polar, each in its smallest cell, at chemical potentials midway between those of the film's equilibria with its two neighbouring solids. In rev-vdW-DF2's tests of this slab with Cl, CO and an adatom, a finer k-mesh than the energies' moved an energy of adsorption by up to 0.04 eV (2.3%), a wider cell (where the site was the same) by 0.009 eV (0.5%), and more held layers by 0.06 eV (3.7%), where the percentages are of those energies' mean size.", "method": "Plane-wave PAW DFT in our DFT code. rev-vdW-DF2 made the structures and vibrations, from starts that learned potentials proposed, and r²SCAN+rVV10, optB88-vdW and RPBE are single points on those structures. optB88-vdW is close kin to rev-vdW-DF2, so their agreement shows little. RPBE has no dispersion, so it binds large fragments too weakly, to the slab and to each other. A star marks what is adsorbed. Energies are electronic, with no zero-point energy unless they say so. PET-MAD ran with D3 dispersion. The slab is Al32Rh32, with its lowest 32 atoms held, in a cell of 1.01 nm² by 25 Å, with a dipole correction. Its k-mesh is 2×2 shifted for structures and 3×3 for energies, which are extrapolated from a Gaussian smearing of 0.2 eV. Each energy had a search for lower electronic states. rev-vdW-DF2's also tested for a magnet, and the other methods have spin only where it found one. In a bond or a structure the slab's atoms are marked (s) and the layer's (l), and z is from the slab's highest atom under the layer alone. Atoms count as bonded within 1.22 times the sum of their covalent radii plus 0.1 Å, and hollows of different stacking aren't told apart. Wavenumbers are with the slab held still, so by the reduced mass the stretch of a bond to one of its atoms is too low, by up to about half where that atom is much the lighter. The layer is held still too, so the stretch of a heavy atom's bond to one of its light atoms can be several times too low. The layer's copies are spectators, and whatever the equation names is added to them. Every structure has that same count, which stay whole on the slab but are arranged anew, and its energy is taken against the layer alone, as its own search arranged it, which needn't be the lowest way. What is added can squeeze the spectators into the rest of a small cell, which can cost more than on a wide face at this coverage. Only a metal atom that is added, bare or in a complex, may bond to spectators, and not if one of its ligands is their like. Any other bond to one counts as another species, and so as another step. Whether such a layer would form, or last at a process's temperature, isn't tested here.", "the_layer_alone_in_rev-vdW-DF2": {"copies_by_their_bonds": {"Cl to 1 Al and 1 Rh": 4, "Cl to 1 Al and 2 Rh": 2}}, "known_errors": ["Against 9 binding energies of H, O and small molecules on Ru, Rh and Ir, derived from measurements, the mean absolute error was 0.33 eV (29% of the mean size) in rev-vdW-DF2, 0.49 (43%) in r²SCAN+rVV10, 0.33 (29%) in optB88-vdW and 0.29 (25%) in RPBE. In rev-vdW-DF2, all of them were too strong. RPBE's error is mostly that of NH₃ and two alkanes, which it binds too weakly or not at all. In rev-vdW-DF2, 7 differences between them of over 0.2 eV (0.61 on average) were 25% off, and 100% had the right sign. So rev-vdW-DF2 missed our pass mark (0.2 eV and 25%, with differences under 50% off and 85% right in sign). Trends between faces are barely tested. No measured case had a halogen, a precursor or a large ligand, or was on Mo or a compound.", "In all 26 whole reactions that were checked against tabulated enthalpies (of metal halides, carbonyls and RuO₄), all four methods put the way from the gaseous precursor to the film too far uphill, by a mean 1.6 to 1.9 eV a molecule (47% to 57% of the mean size). Their spread doesn't show this error, and how it's shared among the steps is unknown.", "That check is of clean faces. Among spectators only two values were checked, water's binding among O on Ru and CO's barrier to burning among O on Rh (with 0.44 of a layer, against the measured 0.5), and the mean absolute error was 0.18 eV (20% of the mean size) in rev-vdW-DF2, 0.33 (37%) in r²SCAN+rVV10, 0.18 (21%) in optB88-vdW and 0.27 (30%) in RPBE. These are too few for a pass.", "A lower arrangement may exist. A fragment that is no step's reactant has seldom had such a start.", "Of 161 random states and tops on covered faces, a search twice as long from another seed found one lower by over 0.1 eV for 29 (18%), by 1.12 eV at most, and only a higher one for 25. It found one for 1 of the 2 that had none.", "In 14 random cases with no spin in the narrower cells, VASP's r²SCAN+rVV10 gave the saddles' heights over their two ends within 0.008 eV of this program's on average (1.0% of their mean size), and 0.04 eV at worst."], "search": "The learned potential PET-MAD relaxed 56 starts, and then 32 changes to the lowest. The starts brought the free molecule down onto the layer or into a hole in it, or took its poses from the clean face, so a lower form may lie behind a barrier. Some were set aside, as it bonded to a spectator (29 starts). Another learned potential relaxed the lowest again. DFT relaxed 6 of the proposed structures.", "reaction": "Al(CH3)2Cl(g) → Al(CH3)2Cl*", "its_energy_eV": {"covered": {"rev-vdW-DF2": -1.02, "r²SCAN+rVV10": -1.25, "optB88-vdW": -0.97, "RPBE": 0.69, "range": "1.94 eV, 197% of their mean size (0.28 eV without RPBE)", "signs": "differ, but only by RPBE's"}, "clean": {"rev-vdW-DF2": -1.62, "r²SCAN+rVV10": -1.86, "optB88-vdW": -1.57, "RPBE": -0.56}}, "rise_from_the_clean_face_eV": {"rev-vdW-DF2": 0.61, "r²SCAN+rVV10": 0.61, "optB88-vdW": 0.59, "RPBE": 1.25, "range": "0.66 eV, 86% of their mean size (0.02 eV without RPBE)", "signs": "agree"}, "entrance": "PET-MAD pressed the molecule through the layer onto the slab and lifted it off in several ways, and DFT relaxed only the highest point of the lowest one or two, with the height of its centre held and springs that keep its bonds from stretching far, which can raise it. A point whose layer then moved by over 0.8 Å is passed over, so the easiest way in may be lower. It lay 3.8 Å from the slab, and at 0.07 eV against the free molecule in rev-vdW-DF2. So no clear barrier over the gas was seen, but the potential may hide one further in. The layer moved by up to 0.5 Å in that relaxation, so a point further in may lie higher.", "in_rev-vdW-DF2": {"bonded": "Al to 2 Al and 2 Rh; C to 1 Rh; Cl to 1 Al", "bonded_on_the_clean_face": "Al to 2 Al and 2 Rh; C to 1 Rh; Cl to 1 Al", "bonds_to_the_slab_Å": {"Al1–Rh(s)": [2.56, 2.68], "Al1–Al(s)": [2.88, 3.05], "C6–Rh(s)": [2.29], "Cl10–Al(s)": [2.43]}, "own_bonds_Å": {"Al1–C2": 1.96, "Al1–C6": 2.15, "Al1–Cl10": 2.31}, "bader_charge_e": 0.22, "bader_charges_e": {"Al1": 2.12, "C2": -0.7, "C6": -0.54, "Cl10": -0.83}, "work_function_eV": {"the_layer_alone": 5.65, "with_it": 5.36}, "wavenumbers_cm-1": "104 120 128 147 150 162 183 217 224 246 309 326 402 611 631 679 689 741 1185 1203 1375 1396 1403 1433 2857 2941 2993 3017 3021 3041", "to_the_nearest_spectators_Å": ["H8–Cl(l) 2.58", "Al1–Cl(l) 3.05", "Al1–Cl(l) 3.50"], "structure_Å": "Al1 0.00 0.00 2.03; C2 -1.16 -0.06 3.61; H3 -0.81 -0.85 4.29; H4 -1.16 0.89 4.15; H5 -2.21 -0.29 3.35; C6 1.03 1.89 2.16; H7 0.17 2.38 2.63; H8 1.80 2.65 2.04; H9 1.52 1.21 2.90; Cl10 1.82 -1.36 2.41; Al(s) -1.86 1.26 -0.04; Al(s) 1.64 -1.20 0.00; Rh(s) -1.03 -1.14 -0.16; Rh(s) 0.75 1.31 -0.04; Cl(l) 3.87 4.18 1.82; Cl(l) -1.07 -2.84 1.82; Cl(l) -2.48 2.46 1.87"}, "doubts": ["Some of these results are doubtful; see the notes after them."], "notes_on_the_results": {"doubts": ["In rev-vdW-DF2 2 of 6 starts of Al(CH3)2Cl* didn't stay as they were. The lowest of those became Al(CH3)2* + Cl*, 0.00 eV below the given state, which may be short-lived."]}, "run_times": ["a search for a fragment's layers with the learned potential PET-MAD (80 atoms): 2,173 s on 16 vCPUs (AMD EPYC).", "anneals by molecular dynamics, and relaxations with a learned potential, and not DFT (70 atoms): 98 s on one shared H100.", "relaxations with a learned potential, and not DFT, 2 runs (70 to 80 atoms): 1 to 2 s each on one shared H100.", "rev-vdW-DF2 relaxation of a slab in our DFT code, 11 runs (70 to 80 atoms): 44 to 458 s each on 16 vCPUs (AMD EPYC, Intel Xeon).", "rev-vdW-DF2 single point on a slab in our DFT code, with a search for lower electronic states, 7 runs (70 to 80 atoms): 25 to 255 s each on 16 vCPUs (AMD EPYC, Intel Xeon).", "a search for a fragment's poses with the learned potential PET-MAD (74 atoms): 613 s on 16 vCPUs (AMD EPYC).", "a search for a fragment's poses among spectators with the learned potential PET-MAD (80 atoms): 531 s on 16 vCPUs (Intel Xeon).", "r²SCAN+rVV10 single point on a slab in our DFT code, with a search for lower electronic states, 4 runs (70 to 80 atoms): 115 to 326 s each on 16 vCPUs (AMD EPYC, Intel Xeon).", "optB88-vdW single point on a slab in our DFT code, with a search for lower electronic states, 4 runs (70 to 80 atoms): 39 to 70 s each on 16 vCPUs (AMD EPYC, Intel Xeon).", "RPBE single point on a slab in our DFT code, with a search for lower electronic states, 4 runs (70 to 80 atoms): 28 to 68 s each on 16 vCPUs (AMD EPYC, Intel Xeon).", "rev-vdW-DF2 force constants of an adsorbate by finite differences in our DFT code, 2 runs (80 atoms): 311 to 417 s each on 16 vCPUs (AMD EPYC).", "rev-vdW-DF2 relaxation with a molecule's height held in our DFT code, with the learned potential PET-MAD choosing the steps, 2 runs (80 atoms): 86 to 323 s each on 16 vCPUs (AMD EPYC, Intel Xeon)."]}